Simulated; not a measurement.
{"formula": "ScAsS", "space_group": "Pnma", "property": "orbital make-up of the electronic states", "method": {"name": "r²SCAN, with Löwdin's projections of the states", "program": "our DFT code", "known_error": "In our tests on 61 crystals, our DFT code and VASP agreed within 0.05 eV on a centre and 1 point on a share nine times in ten, but another choice of orbitals often changes a share by 10 to 60% of itself, and typically moves a centre by 0.1 eV, or by 0.3 for an early metal's d and 0.7 for a metal's p."}, "notes": ["Our DFT code projects the states on free atoms' orbitals, made orthogonal by Löwdin's method, and our own script averages over energy, so counts and shares are approximate.", "A shell's centre is the mean energy of the middle 80% of its filled states, over all its element's atoms, and its marks are the means around their 10% and 90% points. Its count includes its share of the bonds, so a formally empty shell has one too.", "Energies are from the valence-band top, and states are counted down to −17 eV. A shell may have gaps between its marks, so its centre is a mean and needn't be a level. Weight in a distant band can pull a mark far out, and the centre too.", "The shares of the highest filled and the lowest empty state are means over any states that are degenerate with them. Those within 0.3 eV can differ, since a flatter band nearby can outweigh that state.", "The rest of the states lies in shells that aren't named, such as most elements' outer s, or in no orbital, as between the atoms. Most metals' empty p shells aren't projected on, so their neighbours' counts and shares take in part of that weight.", "The d shell of Sc is wide enough to take in part of the neighbours' states, so its weight in the filled states can be too high."], "caution": "The crystal's structure or ground state is in some doubt; see the notes after the results.", "values": {"filled_shells": {"Sc 3d": {"electrons_per_atom": 1.7, "centre_eV": null, "lower_mark_eV": null, "upper_mark_eV": -0.9}, "As 4s": {"electrons_per_atom": 1.7, "centre_eV": -10.71, "lower_mark_eV": -13.8, "upper_mark_eV": -5.1}, "As 4p": {"electrons_per_atom": 3.4, "centre_eV": -3.29, "lower_mark_eV": null, "upper_mark_eV": -1.0}, "S 3p": {"electrons_per_atom": 4.8, "centre_eV": -3.3, "lower_mark_eV": -5.1, "upper_mark_eV": -1.5}}, "shares_within_0.3_eV_of_the_valence_band_top_percent": {"As 4p": 40, "S 3p": 31, "Sc 3d": 23, "As 4s": 2, "the rest": 3}, "shares_within_0.3_eV_of_the_conduction_band_bottom_percent": {"Sc 3d": 79, "As 4p": 8, "S 3p": 7, "the rest": 6}, "shares_of_the_highest_filled_state_percent": {"As 4p": 41, "S 3p": 34, "Sc 3d": 21, "As 4s": 1, "the rest": 3}, "shares_of_the_lowest_empty_state_percent": {"Sc 3d": 82, "As 4p": 6, "S 3p": 6, "the rest": 6}}, "structure": {"cell": {"a": 6.618, "b": 3.506, "c": 10.214}, "sites": [["Sc", "4c", 0.2409, 0.25, 0.1898], ["As", "4c", 0.38, 0.25, 0.468], ["S", "4c", 0.4657, 0.25, 0.8218]], "relaxed_in": "r²SCAN", "starting_structure": "a calculated one from the Alexandria database"}, "ground_state": {"method": "r²SCAN", "program": "our DFT code", "energy_above_hull_meV_per_atom": 111, "magnetic_order": "none"}, "notes_on_the_results": {"notes": ["Part of Sc 3d lies far down, among the s bands, which pull its lower mark down to −9.3 eV, and can pull its centre too, which comes out at −3.15 eV, so neither is given as a value.", "Part of As 4p lies far down, among the s bands, which pull its lower mark down to −7.8 eV, so that isn't given as a value.", "The remaining notes are on the crystal's structure and ground state.", "In r²SCAN, a gap as narrow as this crystal's is often half the real one, or less."]}, "run_times": {"this_property": ["Our DFT code, r²SCAN single point with density of states (12 atoms, 120 k-points, 864-point k-mesh for the density of states): 19 s on 16 vCPUs (AMD EPYC)."]}}